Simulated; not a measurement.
{"material": "monolayer GeSe on Pd(100)", "family": "contacts to monolayer semiconductors", "design": {"channel": "GeSe", "contact": "Pd", "face": "(100)"}, "system": "monolayer GeSe on Pd(100)", "channel": "GeSe", "contact": "Pd", "contact_structure": "fcc", "contact_face": "(100)", "method": "One unstrained sheet on a slab of the contact, relaxed in r²SCAN+rVV10 by our DFT code, with 0.1 eV of Gaussian smearing, from a structure that the learned potential PET-MAD had chosen and relaxed. The Fermi level and the electrostatic potential are from r²SCAN+rVV10 single points in our DFT code. The work of separation is from r²SCAN+rVV10 single points on the whole and its two parts, in our DFT code. The free sheet's HSE06 band edges, from our DFT code, with corrections for spin–orbit coupling and the k-mesh from r²SCAN+rVV10 in VASP 6.6.1 (our patched build), are placed by the electrostatic potential at the sheet's innermost atoms. The values are the cells' weighted mean.", "check_against_measurements": {"summary": "Against published spectra of 18 monolayers on clean conductors (such as those of Bruix et al.), hole barriers were 0.20 eV off (root mean square, and 0.64 at worst), and the change from one channel to another 0.13 eV off, while three monolayer transistors' electron barriers (Xing et al. and Liu et al.) were 0.16 to 0.63 eV under the calculated ones. The change from one contact to another is much less sure: in those spectra it was 0.23 eV off, no better than predicting no change (0.20), and in devices, mostly of thicker flakes that were calculated as one sheet, it was 0.34 eV off against 0.42, a gain that rests on one laboratory's series, with only 5 of 14 large calculated changes measured at half their size or more. One more measured contact gave no result, as its relaxation didn't settle. A later comparison, with one spectrum each of MoSSe, WSSe, PtTe₂, phosphorene, arsenene and PbI₂ (such as that of Sakano et al.), was worse: their hole barriers were 0.38 eV off (0.73 for phosphorene), and a change of channel 0.41 eV, against 0.73 for predicting none. Beyond those, only the dichalcogenides of Mo and W, PtSe₂, InSe and GaSe were compared. The other properties, the metallic compounds and most of the other contacts weren't.", "properties": {"electron barrier": {"bar": "missed, with an error of 0.23 eV in a change of contact in spectra, against 0.20 for predicting no change, though it met the bar in devices and, over all the spectra, for a change of channel", "least_change_taken_as_resolved": "0.45 eV"}, "hole barrier": {"bar": "missed, with an error of 0.23 eV in a change of contact in spectra, against 0.20 for predicting no change, though it met the bar in devices and, over all the spectra, for a change of channel", "least_change_taken_as_resolved": "0.45 eV"}}, "failed": {"a barrier's change between two contacts, against spectra": "an error in a change of 0.23 eV, against a bar of 0.40 and 0.20 for predicting no change, though it beat that against devices"}}, "limits": "This is an ideal, clean and static contact to an undoped sheet, unlike a metal that is evaporated straight onto one. The free sheet's edges are moved rigidly, which leaves out the contact's screening of the gap and the mixing of their states. Barriers read from transistors can be far lower. Only pure Fe, Co and Ni have spin, and no charge density wave is looked for, though a contact's free top layer can relax into one. The sheet can shift one thin slab's work function by up to about 0.3 eV.", "caution": "Some of these results are doubtful; see the notes after them.", "definitions": "The electron barrier is the sheet's conduction edge less the Fermi level, and the hole barrier the Fermi level less its valence edge. The spacing is between the two facing planes of atoms. Each element of the sheet's lower face counts as a plane of its own, and the spacing is to the mean height of whichever lies lower. The work of separation parts the two without letting either relax.", "free_sheet": {"structure": "puckered", "lattice_A": [3.768, 4.628], "ionisation_energy_eV": 5.114, "electron_affinity_eV": 3.244}, "values": {"electron_barrier_eV": 0.819, "hole_barrier_eV": 1.051, "work_function_of_slab_underside_eV": 5.175, "vacuum_level_change_on_adding_sheet_eV": -0.971, "rigid_work_of_separation_J_per_m2": 3.083, "spacing_between_outer_planes_A": 1.652}, "cells": [{"contact_thickness": "5 planes", "contact_strains": [0.0183, -0.0296], "area_A2": 52.32, "weight": 0.5, "values": {"electron_barrier_eV": 0.82, "hole_barrier_eV": 1.051, "work_function_of_slab_underside_eV": 5.172, "vacuum_level_change_on_adding_sheet_eV": -0.966, "rigid_work_of_separation_J_per_m2": 3.065, "spacing_between_outer_planes_A": 1.655}, "largest_force_eV_per_A": 0.021, "structure_from_learned_potential": {"cell_A": [[3.768, 4.628, 0.0], [-7.537, 4.628, 0.0], [0.0, 0.0, 26.727]], "symbols": ["Ge", "Ge", "Se", "Se", "Ge", "Ge", "Se", "Se", "Ge", "Ge", "Se", "Se", "Pd", "Pd", "Pd", "Pd", "Pd", "Pd", "Pd", "Pd", "Pd", "Pd", "Pd", "Pd", "Pd", "Pd", "Pd", "Pd", "Pd", "Pd", "Pd", "Pd", "Pd", "Pd", "Pd", "Pd", "Pd", "Pd", "Pd", "Pd", "Pd", "Pd", "Pd", "Pd", "Pd", "Pd", "Pd"], "positions_A": [[-0.642, 7.739, 17.111], [1.256, 10.224, 19.682], [-0.723, 8.611, 19.468], [1.112, 10.985, 17.283], [2.349, 3.609, 16.447], [4.773, 5.505, 19.151], [2.886, 3.738, 18.992], [5.163, 5.539, 16.615], [3.052, 8.83, 16.487], [5.006, 10.111, 19.728], [3.127, 8.606, 19.107], [5.164, 11.095, 17.395], [1.093, 5.317, 15.166], [0.496, 2.663, 14.999], [-0.013, 0.006, 14.848], [-1.585, 5.95, 14.984], [-2.23, 3.3, 14.888], [-4.253, 6.58, 14.96], [-4.844, 3.971, 14.955], [-1.077, 1.653, 12.927], [2.153, 3.636, 12.927], [-5.922, 5.62, 12.927], [-3.768, 2.314, 12.927], [-0.538, 4.297, 12.927], [-2.692, 7.603, 12.927], [-3.23, 4.958, 12.927], [0.538, 2.644, 10.94], [0.0, 0.0, 10.94], [-4.307, 6.611, 10.94], [-2.153, 3.306, 10.94], [1.077, 5.289, 10.94], [-4.845, 3.967, 10.94], [-1.615, 5.95, 10.94], [2.153, 3.636, 8.958], [-5.922, 5.62, 8.958], [-2.692, 7.603, 8.958], [-0.538, 4.297, 8.958], [-1.077, 1.653, 8.958], [-3.23, 4.958, 8.958], [-3.768, 2.314, 8.958], [0.0, 0.0, 7.0], [-4.307, 6.611, 7.0], [-4.845, 3.967, 7.0], [1.077, 5.289, 7.0], [0.538, 2.644, 7.0], [-1.615, 5.95, 7.0], [-2.153, 3.306, 7.0]]}, "structure_after_dft": {"cell_A": [[3.768, 4.628, 0.0], [-7.537, 4.628, 0.0], [0.0, 0.0, 26.727]], "symbols": ["Ge", "Ge", "Se", "Se", "Ge", "Ge", "Se", "Se", "Ge", "Ge", "Se", "Se", "Pd", "Pd", "Pd", "Pd", "Pd", "Pd", "Pd", "Pd", "Pd", "Pd", "Pd", "Pd", "Pd", "Pd", "Pd", "Pd", "Pd", "Pd", "Pd", "Pd", "Pd", "Pd", "Pd", "Pd", "Pd", "Pd", "Pd", "Pd", "Pd", "Pd", "Pd", "Pd", "Pd", "Pd", "Pd"], "positions_A": [[-0.858, 7.602, 17.062], [1.099, 10.097, 19.65], [-0.901, 8.507, 19.41], [0.888, 10.917, 17.288], [2.344, 3.57, 16.4], [4.591, 5.437, 19.186], [2.747, 3.691, 18.949], [5.085, 5.58, 16.693], [3.055, 8.8, 16.392], [4.849, 10.052, 19.689], [3.004, 8.545, 18.981], [5.029, 11.15, 17.397], [1.106, 5.319, 15.188], [0.498, 2.65, 14.969], [0.007, -0.0, 14.859], [-1.588, 5.961, 15.003], [-2.256, 3.31, 14.858], [-4.252, 6.596, 14.887], [-4.85, 4.006, 14.975], [-1.077, 1.653, 12.913], [2.153, 3.636, 12.913], [-5.922, 5.62, 12.913], [-3.768, 2.314, 12.913], [-0.538, 4.297, 12.913], [-2.692, 7.603, 12.913], [-3.23, 4.958, 12.913], [0.538, 2.644, 10.94], [0.0, 0.0, 10.94], [-4.307, 6.611, 10.94], [-2.153, 3.306, 10.94], [1.077, 5.289, 10.94], [-4.845, 3.967, 10.94], [-1.615, 5.95, 10.94], [2.153, 3.636, 8.981], [-5.922, 5.62, 8.981], [-2.692, 7.603, 8.981], [-0.538, 4.297, 8.981], [-1.077, 1.653, 8.981], [-3.23, 4.958, 8.981], [-3.768, 2.314, 8.981], [0.0, 0.0, 7.036], [-4.307, 6.611, 7.036], [-4.845, 3.967, 7.036], [1.077, 5.289, 7.036], [0.538, 2.644, 7.036], [-1.615, 5.95, 7.036], [-2.153, 3.306, 7.036]]}}, {"contact_thickness": "6 planes", "contact_strains": [0.0183, -0.0296], "area_A2": 52.32, "weight": 0.5, "values": {"electron_barrier_eV": 0.818, "hole_barrier_eV": 1.052, "work_function_of_slab_underside_eV": 5.177, "vacuum_level_change_on_adding_sheet_eV": -0.976, "rigid_work_of_separation_J_per_m2": 3.1, "spacing_between_outer_planes_A": 1.649}, "largest_force_eV_per_A": 0.023, "structure_from_learned_potential": {"cell_A": [[3.768, 4.628, 0.0], [-7.537, 4.628, 0.0], [0.0, 0.0, 28.719]], "symbols": ["Ge", "Ge", "Se", "Se", "Ge", "Ge", "Se", "Se", "Ge", "Ge", "Se", "Se", "Pd", "Pd", "Pd", "Pd", "Pd", "Pd", "Pd", "Pd", "Pd", "Pd", "Pd", "Pd", "Pd", "Pd", "Pd", "Pd", "Pd", "Pd", "Pd", "Pd", "Pd", "Pd", "Pd", "Pd", "Pd", "Pd", "Pd", "Pd", "Pd", "Pd", "Pd", "Pd", "Pd", "Pd", "Pd", "Pd", "Pd", "Pd", "Pd", "Pd", "Pd", "Pd"], "positions_A": [[-3.324, 8.4, 19.085], [-1.435, 10.891, 21.662], [-3.411, 9.279, 21.44], [-1.575, 11.653, 19.263], [-0.34, 4.273, 18.431], [2.091, 6.177, 21.121], [0.203, 4.407, 20.98], [2.473, 6.201, 18.584], [0.361, 9.49, 18.471], [2.315, 10.771, 21.718], [0.436, 9.269, 21.091], [2.477, 11.753, 19.387], [1.061, 5.294, 16.824], [0.592, 2.612, 16.944], [0.0, 0.004, 16.93], [-1.598, 5.98, 17.152], [-2.198, 3.326, 16.979], [-4.276, 6.611, 16.964], [-4.923, 3.962, 16.872], [-1.077, 1.653, 14.908], [2.153, 3.636, 14.908], [-5.922, 5.62, 14.908], [-3.768, 2.314, 14.908], [-0.538, 4.297, 14.908], [-2.692, 7.603, 14.908], [-3.23, 4.958, 14.908], [0.538, 2.644, 12.92], [0.0, 0.0, 12.92], [-4.307, 6.611, 12.92], [-2.153, 3.306, 12.92], [1.077, 5.289, 12.92], [-4.845, 3.967, 12.92], [-1.615, 5.95, 12.92], [2.153, 3.636, 10.938], [-5.922, 5.62, 10.938], [-2.692, 7.603, 10.938], [-0.538, 4.297, 10.938], [-1.077, 1.653, 10.938], [-3.23, 4.958, 10.938], [-3.768, 2.314, 10.938], [0.0, 0.0, 8.959], [-4.307, 6.611, 8.959], [-4.845, 3.967, 8.959], [1.077, 5.289, 8.959], [0.538, 2.644, 8.959], [-1.615, 5.95, 8.959], [-2.153, 3.306, 8.959], [-5.922, 5.62, 7.0], [-2.692, 7.603, 7.0], [-3.23, 4.958, 7.0], [-1.077, 1.653, 7.0], [2.153, 3.636, 7.0], [-3.768, 2.314, 7.0], [-0.538, 4.297, 7.0]]}, "structure_after_dft": {"cell_A": [[3.768, 4.628, 0.0], [-7.537, 4.628, 0.0], [0.0, 0.0, 28.719]], "symbols": ["Ge", "Ge", "Se", "Se", "Ge", "Ge", "Se", "Se", "Ge", "Ge", "Se", "Se", "Pd", "Pd", "Pd", "Pd", "Pd", "Pd", "Pd", "Pd", "Pd", "Pd", "Pd", "Pd", "Pd", "Pd", "Pd", "Pd", "Pd", "Pd", "Pd", "Pd", "Pd", "Pd", "Pd", "Pd", "Pd", "Pd", "Pd", "Pd", "Pd", "Pd", "Pd", "Pd", "Pd", "Pd", "Pd", "Pd", "Pd", "Pd", "Pd", "Pd", "Pd", "Pd"], "positions_A": [[-3.55, 8.262, 19.03], [-1.609, 10.756, 21.61], [-3.606, 9.16, 21.381], [-1.814, 11.58, 19.244], [-0.35, 4.228, 18.372], [1.881, 6.086, 21.168], [0.034, 4.336, 20.916], [2.378, 6.244, 18.683], [0.362, 9.457, 18.362], [2.144, 10.704, 21.661], [0.295, 9.204, 20.951], [2.333, 11.802, 19.369], [1.084, 5.288, 16.837], [0.594, 2.627, 16.864], [-0.009, 0.045, 16.953], [-1.585, 5.978, 17.162], [-2.193, 3.307, 16.945], [-4.275, 6.623, 16.981], [-4.954, 3.972, 16.832], [-1.077, 1.653, 14.887], [2.153, 3.636, 14.887], [-5.922, 5.62, 14.887], [-3.768, 2.314, 14.887], [-0.538, 4.297, 14.887], [-2.692, 7.603, 14.887], [-3.23, 4.958, 14.887], [0.538, 2.644, 12.914], [0.0, 0.0, 12.914], [-4.307, 6.611, 12.914], [-2.153, 3.306, 12.914], [1.077, 5.289, 12.914], [-4.845, 3.967, 12.914], [-1.615, 5.95, 12.914], [2.153, 3.636, 10.949], [-5.922, 5.62, 10.949], [-2.692, 7.603, 10.949], [-0.538, 4.297, 10.949], [-1.077, 1.653, 10.949], [-3.23, 4.958, 10.949], [-3.768, 2.314, 10.949], [0.0, 0.0, 8.994], [-4.307, 6.611, 8.994], [-4.845, 3.967, 8.994], [1.077, 5.289, 8.994], [0.538, 2.644, 8.994], [-1.615, 5.95, 8.994], [-2.153, 3.306, 8.994], [-5.922, 5.62, 7.048], [-2.692, 7.603, 7.048], [-3.23, 4.958, 7.048], [-1.077, 1.653, 7.048], [2.153, 3.636, 7.048], [-3.768, 2.314, 7.048], [-0.538, 4.297, 7.048]]}}], "notes_on_the_results": {"notes": ["in the first cell, the atoms of the sheet's two lowest planes lie from 1.43 to 2.43 Å over the contact's top plane, and the barriers are means over places that differ by up to 0.19 eV", "in the second cell, the atoms of the sheet's two lowest planes lie from 1.42 to 2.43 Å over the contact's top plane, and the barriers are means over places that differ by up to 0.17 eV", "a bond in the sheet has changed by over 10%, so the barriers only say where the free sheet's edges would lie"]}, "run_times": ["starting structure from the learned potential PET-MAD, 2 runs (47 to 54 atoms): 54 to 63 s each on 16 vCPUs (AMD EPYC).", "r²SCAN+rVV10 relaxation in our DFT code, 2 runs (47 to 54 atoms): 453 to 732 s each on 16 vCPUs (Intel Xeon).", "r²SCAN+rVV10 single point in our DFT code, 2 runs (47 to 54 atoms): 142 to 160 s each on 16 vCPUs (AMD EPYC).", "r²SCAN+rVV10 single points on the whole and its two parts in our DFT code, 2 runs (47 to 54 atoms): 81 to 126 s each on 16 vCPUs (AMD EPYC)."]}